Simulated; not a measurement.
{"title": "On β-ZrF₄(100), B(CH₃)₃ hands one CH₃ to one Zr atom, and leaves with one of the surface's halogen atoms", "sort": "barrier of a ligand exchange", "process": "A model of a step in thermal atomic layer etching. Materials and reagents are varied systematically, so this pair needn't be a known or workable etch.", "equation": "F* + B(CH₃)₃ → CH₃* + BF(CH₃)₂", "notation": "A star marks what is bound to the surface. Each gas is the one written molecule, though some would condense or form dimers, as those of Al and Ga do strongly.", "surface": "β-ZrF₄(100). The reacting atom is one of the top Zr atoms, chosen for its low coordination. It starts with 6 F as neighbours, of which 1 F is terminal. Only paths that hand the ligand to that atom were searched.", "series": [{"series": "On fluorides and fluorinated surfaces, B(CH₃)₃ hands one CH₃ to a metal atom, and leaves with one of the surface's halogen atoms", "what_changes": "the surface", "here": "β-ZrF₄(100)"}, {"series": "On surfaces of ZrF₄, B(CH₃)₃ hands one CH₃ to a metal atom, and leaves with one of the surface's halogen atoms", "what_changes": "the face or the site", "here": "β-ZrF₄(100)"}, {"series": "On β-ZrF₄(100), a reagent hands one CH₃ to one Zr atom, and leaves with one of the surface's halogen atoms", "what_changes": "the reagent", "here": "B(CH₃)₃"}, {"series": "On β-ZrF₄(100), M(CH₃)₃ hands one CH₃ to one Zr atom, and leaves with one of the surface's halogen atoms", "what_changes": "the central atom M", "here": "B"}, {"series": "On β-ZrF₄(100), BL₃ hands one L to one Zr atom, and leaves with one of the surface's halogen atoms", "what_changes": "the ligand L", "here": "CH₃"}], "method": {"slab": "The slab was cut from the crystal, at r²SCAN+rVV10's lattice, as a stoichiometric and nonpolar one whose ending the learned potential PET-MAD chose. Both its sides were relaxed in r²SCAN+rVV10 before its lowest atoms were held. For this record DFT relaxed all but the 54 held atoms of the slab's 160 (Zr₃₂F₁₂₈), in a periodic cell of 12.59 by 12.59 Å at 75° (1.54 nm²) that is 30 Å high.", "dft": "Plane-wave PAW DFT, with a cutoff of 570 eV (around which the plane waves fade out), the Γ point alone, Gaussian smearing of 0.02 eV and a dipole correction. Each gas is one molecule in a box, at the same cutoff. Structures were converged on r²SCAN+rVV10's own forces, to 0.03 eV/Å unless a doubt says otherwise, by our optimiser, in which a learned potential only chooses the next point. Each energy is then a single point with a search for lower electronic states, magnetic ones included. The values in HSE06-D3(BJ), rev-vdW-DF2, RPBE and ωB97M-V are such single points on r²SCAN+rVV10's structures, and not those methods' own minima or saddles. RPBE has no dispersion term, so can put a state that dispersion binds, as it does a large adsorbed molecule, far too high.", "search": "Paths were searched with the potential PET-MAD (PET-MAD-S 1.6, learned from r²SCAN without spin), with D3(BJ) added. From 45 choices of reacting atoms it relaxed 224 poses with the bonds half made, tried to climb from 37 of them to saddles, and drove the bonds from 20 other starts, and found 44 paths, repeats included. The choices were of these sorts: B goes to a terminal F of the same Zr atom; B goes to a terminal F that isn't bonded to that Zr atom; B goes to a bridging F of the same Zr atom; B goes to a bridging F that isn't bonded to that Zr atom. 6 of the lowest paths were then tried in DFT. The record gives one that runs downhill from the gas if there is one, and otherwise the lowest, preferring those without side reactions. Each saddle has a negative curvature in DFT, and was followed down on both sides. A lower path, or another reaction altogether, may exist. Any barrier between the gas and the path's start wasn't searched for in DFT. Where a path's products lie above its saddle, it was ranked mostly by their energy in the potential. The potential also searched for deeper bound states, from about 30 starts in which the ligand had already passed. In r²SCAN+rVV10, none had a rise to the products over 0.1 eV above the path's largest.", "zero_point_terms": "They are harmonic, from the vibrations of 20 atoms at and around the reacting bonds, with all the others held.", "warnings": "The optimiser's points go through the program's interface for dynamics, which can warn of a trajectory's energy whenever the search jumps to an unrelated structure. A real change of electronic state at a given structure shows against its single point, and is then listed as a doubt."}, "known_errors": ["This sort missed our check against the temperatures at which chlorosilanes begin to exchange Cl for F on fluoride powders, which tests only an order. Over 14 cases, the path's highest point over the free reagent in r²SCAN+rVV10 put 16 of 22 like pairs (73%) in the measured order, where the mark was 75% and chance gives 50%. No other reagent or sort of surface was tested. Si(CH₃)₄, which doesn't react, lay above SiCl₄ on 5 of the 5 fluorides that have both values, where the mark was 5 of 6. No single step's measured barrier was found.", "A search with twice the effort and another seed led DFT to a highest saddle or a product over 0.1 eV lower in 8 of 28 repeated cases (by up to 1.19 eV), and to another sort of outcome in 3. On bare oxides alone, it found a lower one in 4 of 7. A finer k-mesh changed 14 cases' energies by 0.003 eV on average (0.4% of their mean size), and by at most 0.01.", "Molecules and crystals passed our check of the changes between like cases, against measured or tabulated enthalpies, which include the vibrations that these energies lack. r²SCAN+rVV10's mean errors, with their shares of the enthalpies' mean size, were 0.17 eV (5%) for 19 sublimations of halides, 0.10 eV (9%) for 13 gaseous dimers and adducts, 0.31 eV (33%) for 9 gas reactions that each exchange two to four F for Cl (half of it from InF₃ alone) and 0.33 eV (35%) for 4 reactions that form gaseous acetylacetonates. In the first two groups its values mostly lie above the enthalpies. On r²SCAN+rVV10's structures the four shares were 4, 8, 50 and 52% in HSE06-D3(BJ); 11, 10, 39 and 46% in rev-vdW-DF2; 43, 42, 41 and 53% in RPBE; 4, 5, 35 and 24% in ωB97M-V.", "Energies are electronic ones, extrapolated to no smearing, with no zero-point, thermal or entropy terms and no spin–orbit coupling. They hold for this slab and coverage, and the slab's size wasn't varied for this case."], "doubts": ["Some of these results are doubtful; see the notes after them."], "reacting_bonds": {"site_and_mechanism": "B goes to a terminal F of the same Zr atom", "bonds_to_form": ["C162–Zr25", "B161–F143"], "bonds_to_break": ["B161–C162"], "bonds_free_to_break_or_stay": ["F143–Zr25"]}, "outcome": "One saddle was found on the path. The step's largest rise is from the path's start to the products apart.", "values": [{"quantity": "barrier", "definition": "The energy of the saddle less that of the path's start.", "eV": {"r²SCAN+rVV10": 0.44, "HSE06-D3(BJ)": 0.52, "rev-vdW-DF2": 0.57, "RPBE": 1.06, "ωB97M-V": 0.47}, "agreement": "The slab's 4 methods with dispersion span 0.13 eV, or 30% of r²SCAN+rVV10's value.", "zero_point_term_to_add_eV": {"r²SCAN+rVV10": 0.02}}, {"quantity": "saddle's energy from the gas", "definition": "The energy of the saddle less that of the reactants apart. It's negative where the saddle lies below the gas's level.", "eV": {"r²SCAN+rVV10": 0.1, "HSE06-D3(BJ)": 0.21, "rev-vdW-DF2": 0.35, "RPBE": 1.37, "ωB97M-V": 0.13}, "agreement": "The slab's 4 methods with dispersion agree on the sign, and span 0.25 eV. RPBE, without dispersion, has the same sign as r²SCAN+rVV10.", "zero_point_term_to_add_eV": {"r²SCAN+rVV10": 0.07}}, {"quantity": "reverse barrier", "definition": "The energy of the saddle less that of the path's end.", "eV": {"r²SCAN+rVV10": 0.21, "HSE06-D3(BJ)": 0.23, "rev-vdW-DF2": 0.18, "RPBE": 0.21, "ωB97M-V": 0.25}, "agreement": "The slab's 4 methods with dispersion span 0.07 eV, or 33% of r²SCAN+rVV10's value.", "zero_point_term_to_add_eV": {"r²SCAN+rVV10": 0.03}}, {"quantity": "largest rise", "definition": "Each method's own largest rise from one state to a later one, between the reactants and the products, among the states that it calculated. In r²SCAN+rVV10 it's from the path's start to the products apart.", "eV": {"r²SCAN+rVV10": 1.11, "HSE06-D3(BJ)": 1.02, "rev-vdW-DF2": 1.04, "RPBE": 1.37, "ωB97M-V": 1.09}, "agreement": "The slab's 4 methods with dispersion span 0.09 eV, or 8% of r²SCAN+rVV10's value.", "zero_point_term_to_add_eV": {"r²SCAN+rVV10": -0.08}}, {"quantity": "adsorption energy", "definition": "The energy of the path's start less that of the reactants apart. It's negative where the gas binds, before it reacts. Only places near the reacting sites were searched.", "eV": {"r²SCAN+rVV10": -0.34, "HSE06-D3(BJ)": -0.31, "rev-vdW-DF2": -0.22, "RPBE": 0.31, "ωB97M-V": -0.34}, "agreement": "The slab's 4 methods with dispersion agree on the sign, and span 0.12 eV, or 35% of r²SCAN+rVV10's value. RPBE, without dispersion, has the opposite sign to r²SCAN+rVV10.", "zero_point_term_to_add_eV": {"r²SCAN+rVV10": 0.05}}, {"quantity": "reaction energy", "definition": "The energy of the products apart less that of the reactants apart. It's negative where the step releases energy. The surface after was relaxed from this path's end, and may not be in its lowest form.", "eV": {"r²SCAN+rVV10": 0.77, "HSE06-D3(BJ)": 0.71, "rev-vdW-DF2": 0.82, "RPBE": 0.93, "ωB97M-V": 0.75}, "agreement": "The slab's 4 methods with dispersion agree on the sign, and span 0.11 eV, or 14% of r²SCAN+rVV10's value. RPBE, without dispersion, has the same sign as r²SCAN+rVV10.", "zero_point_term_to_add_eV": {"r²SCAN+rVV10": -0.04}}, {"quantity": "reaction energy before anything leaves", "definition": "The energy of the path's end less that of the reactants apart.", "eV": {"r²SCAN+rVV10": -0.12, "HSE06-D3(BJ)": -0.02, "rev-vdW-DF2": 0.17, "RPBE": 1.17, "ωB97M-V": -0.11}, "agreement": "The slab's 4 methods with dispersion disagree on the sign, and span 0.29 eV, at least twice the size of r²SCAN+rVV10's value. RPBE, without dispersion, has the opposite sign to r²SCAN+rVV10.", "zero_point_term_to_add_eV": {"r²SCAN+rVV10": 0.04}}, {"quantity": "desorption energy of what leaves", "definition": "The energy of the products apart less that of the path's end. It includes the surface's relaxation afterwards, and no barrier to it was searched for.", "eV": {"r²SCAN+rVV10": 0.88, "HSE06-D3(BJ)": 0.74, "rev-vdW-DF2": 0.65, "RPBE": -0.23, "ωB97M-V": 0.87}, "agreement": "The slab's 4 methods with dispersion agree on the sign, and span 0.23 eV, or 26% of r²SCAN+rVV10's value. RPBE, without dispersion, has the opposite sign to r²SCAN+rVV10.", "zero_point_term_to_add_eV": {"r²SCAN+rVV10": -0.08}}], "rate_constants": {"about": "log₁₀ of rates in s⁻¹ over one saddle at one site, by harmonic transition-state theory. Each takes its method's energies, and r²SCAN+rVV10's quantum vibrations of the atoms that the zero-point terms cover, with those under 50 cm⁻¹ raised to that. The spread is that of the methods with dispersion. It isn't the whole error, since tunnelling, other paths, anharmonic motion and the other atoms' entropy are left out. None is given where a barrier is too low for the theory, or from a molecule that the method binds by under 3kT. They haven't been checked against measurements, and aren't rates of growth or etching.", "tables": [{"of": "From the gas over the saddle. It's for a free site and an ideal gas at 1 Torr, and holds while adsorbed molecules mostly desorb again. None is given where they would mostly fill the site. The products lie above this saddle, so the whole step can be far slower.", "rates": [{"celsius": 150, "log10_per_second": {"r²SCAN+rVV10": -2.8, "HSE06-D3(BJ)": -4.1, "rev-vdW-DF2": -5.8, "RPBE": -18.0, "ωB97M-V": -3.2}, "spread_in_decades": 3.0}, {"celsius": 250, "log10_per_second": {"r²SCAN+rVV10": -2.4, "HSE06-D3(BJ)": -3.5, "rev-vdW-DF2": -4.8, "RPBE": -14.7, "ωB97M-V": -2.7}, "spread_in_decades": 2.4}, {"celsius": 350, "log10_per_second": {"r²SCAN+rVV10": -2.1, "HSE06-D3(BJ)": -3.0, "rev-vdW-DF2": -4.1, "RPBE": -12.4, "ωB97M-V": -2.4}, "spread_in_decades": 2.0}]}, {"of": "From the path's start over the saddle. The molecule can desorb instead, so this doesn't rank gases by how readily they react. The products lie above this saddle, so the whole step can be far slower.", "rates": [{"celsius": 150, "log10_per_second": {"r²SCAN+rVV10": 5.4, "HSE06-D3(BJ)": 4.5, "rev-vdW-DF2": 3.9, "RPBE": null, "ωB97M-V": 5.0}, "spread_in_decades": 1.5}, {"celsius": 250, "log10_per_second": {"r²SCAN+rVV10": 6.4, "HSE06-D3(BJ)": 5.6, "rev-vdW-DF2": 5.1, "RPBE": null, "ωB97M-V": 6.1}, "spread_in_decades": 1.3}, {"celsius": 350, "log10_per_second": {"r²SCAN+rVV10": 7.1, "HSE06-D3(BJ)": 6.4, "rev-vdW-DF2": 6.0, "RPBE": null, "ωB97M-V": 6.8}, "spread_in_decades": 1.1}]}, {"of": "Backwards from the path's end over the saddle. The molecule can desorb instead, so this doesn't rank gases by how readily they react.", "rates": [{"celsius": 150, "log10_per_second": {"r²SCAN+rVV10": 9.1, "HSE06-D3(BJ)": 8.8, "rev-vdW-DF2": 9.4, "RPBE": null, "ωB97M-V": 8.7}, "spread_in_decades": 0.7}, {"celsius": 250, "log10_per_second": {"r²SCAN+rVV10": 9.6, "HSE06-D3(BJ)": 9.4, "rev-vdW-DF2": 9.9, "RPBE": null, "ωB97M-V": 9.2}, "spread_in_decades": 0.7}, {"celsius": 350, "log10_per_second": {"r²SCAN+rVV10": 9.9, "HSE06-D3(BJ)": 9.8, "rev-vdW-DF2": 10.2, "RPBE": null, "ωB97M-V": 9.6}, "spread_in_decades": 0.6}]}]}, "states": {"about": "All of these are r²SCAN+rVV10's, unless a key names another method. An atom's number is its place in the cell, and a bonded neighbour is any atom within about 1.3 times the sum of the covalent radii, which at a saddle can be a mere contact. Energies count from the surface before the step, with any arriving gas far away. An imaginary wavenumber is from DFT's curvature along a direction that the optimiser's model gave, so its size is a lower limit. Stiff vibrations are the harmonic ones above 1300 cm⁻¹, of the atoms around the reacting bonds alone. A slab's gap and edges are those of the whole thin slab at its k-points, surface states and underside included, so they aren't the material's own. Where a molecule has no bound empty level, its LUMO is a state of its box. The dipole is the whole cell's, and is positive where its positive end is on top.", "in_order": [{"state": "the surface before the step", "is": "a minimum", "lengths_Å": {"F143–Zr25": 1.88}, "bonded_neighbours_Å": {"Zr25": "F143 1.88, F133 2.02, F110 2.03, F119 2.04, F124 2.05, F116 2.12", "F143": "Zr25 1.88"}, "bader_charges_e": {"Zr25": 2.88, "F143": -0.65}, "gap_eV": {"r²SCAN+rVV10": 5.56, "HSE06-D3(BJ)": 7.06}, "band_edges_from_the_vacuum_eV": {"r²SCAN+rVV10": {"highest_filled": -10.82, "lowest_empty": -5.26}, "HSE06-D3(BJ)": {"highest_filled": -11.98, "lowest_empty": -4.92}}, "dipole_e_Å": 0.01}, {"state": "the arriving gas", "is": "a molecule of BC₃H₉", "lengths_Å": {"B161–C162": 1.57}, "bonded_neighbours_Å": {"B161": "C170 1.57, C162 1.57, C166 1.57", "C162": "H163 1.09, H164 1.09, H165 1.10, B161 1.57"}, "bader_charges_e": {"B161": 2.08, "C162": -0.67}, "homo_lumo_gap_eV": {"r²SCAN+rVV10": 6.66, "HSE06-D3(BJ)": 7.56}}, {"state": "the path's start", "is": "a minimum", "energy_eV": -0.34, "lengths_Å": {"C162–Zr25": 3.32, "B161–F143": 2.71, "B161–C162": 1.58, "F143–Zr25": 1.88}, "bonded_neighbours_Å": {"Zr25": "F143 1.88, F133 2.02, F110 2.04, F119 2.04, F124 2.05, F116 2.13", "F143": "Zr25 1.88", "B161": "C166 1.56, C170 1.56, C162 1.58", "C162": "H164 1.09, H165 1.10, H163 1.10, B161 1.58"}, "bader_charges_e": {"Zr25": 2.89, "F143": -0.66, "B161": 2.08, "C162": -0.68, "sum over the atoms from the gas": 0.04}, "gap_eV": {"r²SCAN+rVV10": 2.73, "HSE06-D3(BJ)": 3.79}, "dipole_e_Å": 0.25}, {"state": "the saddle", "is": "a saddle", "energy_eV": 0.1, "lengths_Å": {"C162–Zr25": 2.28, "B161–F143": 1.47, "B161–C162": 2.28, "F143–Zr25": 2.15}, "angles_deg": {"B161–C162–Zr25": 79, "F143–Zr25–C162": 79, "C162–B161–F143": 96, "Zr25–F143–B161": 105}, "imaginary_wavenumber_per_cm": 174, "bonded_neighbours_Å": {"Zr25": "F133 2.06, F119 2.06, F110 2.06, F116 2.07, F124 2.13, F143 2.15, C162 2.28, H163 2.36", "F143": "B161 1.47, Zr25 2.15", "B161": "F143 1.47, C166 1.55, C170 1.55", "C162": "H165 1.09, H164 1.09, H163 1.12, Zr25 2.28"}, "bader_charges_e": {"Zr25": 2.77, "F143": -0.83, "B161": 2.11, "C162": -0.51}, "gap_eV": {"r²SCAN+rVV10": 3.22, "HSE06-D3(BJ)": 4.2}, "dipole_e_Å": 0.55, "other_bonds_since_the_reactants": "Zr25–H163 formed"}, {"state": "the path's end", "is": "a minimum", "energy_eV": -0.12, "lengths_Å": {"C162–Zr25": 2.21, "B161–F143": 1.42, "B161–C162": 3.26, "F143–Zr25": 2.29}, "bonded_neighbours_Å": {"Zr25": "F119 2.06, F133 2.06, F110 2.07, F116 2.08, F124 2.15, F143 2.29, C162 2.21", "F143": "B161 1.42, Zr25 2.29", "B161": "F143 1.42, C170 1.54, C166 1.54", "C162": "H165 1.09, H164 1.09, H163 1.10, Zr25 2.21"}, "bader_charges_e": {"Zr25": 2.73, "F143": -0.84, "B161": 2.2, "C162": -0.46}, "gap_eV": {"r²SCAN+rVV10": 2.74, "HSE06-D3(BJ)": 3.77}, "dipole_e_Å": 0.59}, {"state": "the surface after the step", "is": "a minimum", "lengths_Å": {"C162–Zr25": 2.17}, "stiff_vibrations_per_cm": [1389, 1402, 2971, 3058, 3095], "bonded_neighbours_Å": {"Zr25": "F119 2.03, F133 2.03, F124 2.05, F110 2.06, F116 2.15, C162 2.17", "C162": "H163 1.09, H164 1.10, H165 1.10, Zr25 2.17"}, "bader_charges_e": {"Zr25": 2.72, "C162": -0.54}, "gap_eV": {"r²SCAN+rVV10": 2.81, "HSE06-D3(BJ)": 3.86}, "band_edges_from_the_vacuum_eV": {"r²SCAN+rVV10": {"highest_filled": -7.84, "lowest_empty": -5.04}, "HSE06-D3(BJ)": {"highest_filled": -8.55, "lowest_empty": -4.69}}, "dipole_e_Å": 0.19}, {"state": "the leaving gas", "is": "a molecule of BC₂H₆F", "lengths_Å": {"B161–F143": 1.34}, "bonded_neighbours_Å": {"F143": "B161 1.34", "B161": "F143 1.34, C170 1.56, C166 1.56"}, "bader_charges_e": {"F143": -0.85, "B161": 2.21}, "homo_lumo_gap_eV": {"r²SCAN+rVV10": 6.97, "HSE06-D3(BJ)": 7.8}}]}, "structures": {"about": "Positions in Å of the reacting groups and the atoms that hold them, with the vacuum along +z. The minima and saddles are r²SCAN+rVV10's. The slab is periodic in its plane, so two bonded atoms may be printed a cell apart.", "the path's start": "Zr25 15.17 11.82 17.92; F110 17.07 11.16 18.23; F116 16.01 12.86 16.27; F119 13.28 11.80 17.14; F124 15.25 10.35 16.48; F133 14.65 13.72 18.37; F143 14.53 10.76 19.34; B161 15.78 11.52 21.62; C162 16.13 12.89 20.91; H163 16.78 12.81 20.02; H164 15.30 13.57 20.73; H165 16.80 13.41 21.61; C166 14.45 11.40 22.43; H167 13.61 11.92 21.97; H168 14.16 10.37 22.64; H169 14.61 11.88 23.40; C170 16.83 10.36 21.62; H171 17.83 10.63 21.29; H172 16.89 9.86 22.59; H173 16.45 9.58 20.94", "the saddle": "Zr25 15.18 11.86 17.95; F110 17.05 11.02 18.16; F116 16.05 12.88 16.37; F119 13.23 11.65 17.33; F124 15.26 10.36 16.45; F133 14.35 13.73 18.15; F143 14.53 10.14 19.05; B161 14.74 10.49 20.47; C162 15.77 12.48 20.06; H163 16.49 13.10 19.48; H164 15.08 13.18 20.53; H165 16.41 12.03 20.82; C166 13.47 11.06 21.16; H167 12.88 11.75 20.55; H168 12.81 10.21 21.39; H169 13.71 11.54 22.11; C170 15.84 9.61 21.14; H171 16.80 9.62 20.63; H172 15.99 9.90 22.18; H173 15.49 8.58 21.13", "the path's end": "Zr25 15.18 11.85 17.96; F110 17.08 11.05 18.12; F116 16.06 12.91 16.40; F119 13.20 11.67 17.41; F124 15.25 10.35 16.44; F133 14.44 13.76 18.20; F143 14.49 9.90 18.93; B161 14.16 9.33 20.19; C162 15.64 12.23 20.09; H163 16.40 13.03 20.04; H164 14.79 12.63 20.64; H165 16.08 11.40 20.63; C166 13.11 10.08 21.03; H167 12.87 11.09 20.70; H168 12.18 9.50 20.98; H169 13.40 10.09 22.08; C170 14.90 8.04 20.54; H171 15.88 8.31 20.98; H172 14.37 7.45 21.28; H173 15.14 7.41 19.68"}, "notes_on_the_results": {"doubts": ["The highest saddle lies 0.8 eV above the top of the potential's best path. Either the potential is that far off here, or DFT has lost a lower route."]}, "run_times": ["search for a molecule's low forms with the learned potential OrbMol-v2, 2 runs (10 to 13 atoms): 18 to 21 s each on 8 vCPUs (AMD EPYC).", "search for the step's paths with the learned potential PET-MAD and D3(BJ) (173 atoms): 10,539 s on 16 vCPUs (AMD EPYC).", "r²SCAN+rVV10 relaxation, with the learned potential PET-MAD choosing the steps, 12 runs (160 to 173 atoms): 44 to 530 s each on 16 vCPUs (AMD EPYC, Intel Xeon).", "r²SCAN+rVV10 single point, with a search for lower electronic states, 15 runs (160 to 173 atoms): 111 to 371 s each on 16 vCPUs (AMD EPYC, Intel Xeon, Intel Xeon 6975P-C).", "r²SCAN+rVV10 relaxation of a molecule in the DFT code, with the learned potential PET-MAD choosing the steps, 3 runs (10 to 13 atoms): 30 to 85 s each on 8 vCPUs (AMD EPYC, Intel Xeon).", "r²SCAN+rVV10 single point of a molecule in the DFT code, with a search for lower electronic states, 5 runs (10 to 13 atoms): 38 to 61 s each on 8 vCPUs (AMD EPYC, AMD EPYC 9755, Intel Xeon).", "r²SCAN+rVV10 search for saddles and their ends in the DFT code, with the learned potential PET-MAD choosing the steps (173 atoms): 2,548 s on 16 vCPUs (AMD EPYC).", "rev-vdW-DF2 single point of a molecule in the DFT code, with a search for lower electronic states, 4 runs (10 to 13 atoms): 19 to 44 s each on 8 vCPUs (AMD EPYC).", "RPBE single point of a molecule in the DFT code, with a search for lower electronic states, 4 runs (10 to 13 atoms): 9 to 26 s each on 8 vCPUs (AMD EPYC).", "HSE06-D3(BJ) single point of a molecule in the DFT code, with a search for lower electronic states, 4 runs (10 to 13 atoms): 22 to 54 s each on 8 vCPUs (AMD EPYC).", "ωB97M-V single point of a molecule in the DFT code, with a search for lower electronic states, 2 runs (10 to 13 atoms): 58 to 81 s each on 8 vCPUs (AMD EPYC).", "rev-vdW-DF2 single point, with a search for lower electronic states, 3 runs (160 to 163 atoms): 52 to 88 s each on 16 vCPUs (AMD EPYC).", "RPBE single point, with a search for lower electronic states, 3 runs (160 to 163 atoms): 42 to 95 s each on 16 vCPUs (AMD EPYC).", "HSE06-D3(BJ) single point, with a search for lower electronic states, 3 runs (160 to 163 atoms): 20 to 26 s each on one H200.", "ωB97M-V single point, with a search for lower electronic states, 3 runs (160 to 163 atoms): 55 to 64 s each on one H200.", "rev-vdW-DF2 single points on 4 structures in the DFT code, with a search for lower electronic states (173 atoms): 525 s on 16 vCPUs (AMD EPYC 9755).", "RPBE single points on 4 structures in the DFT code, with a search for lower electronic states (173 atoms): 414 s on 16 vCPUs (AMD EPYC 9755).", "HSE06-D3(BJ) single points on 4 structures in the DFT code, with a search for lower electronic states (173 atoms): 2,389 s on 16 vCPUs (AMD EPYC).", "a run of the DFT code that needed more memory (173 atoms): 4,213 s on 16 vCPUs (AMD EPYC).", "ωB97M-V single points on 4 structures in the DFT code, with a search for lower electronic states (173 atoms): 275 s on one H100.", "r²SCAN+rVV10 force constants by finite differences in the DFT code, 5 runs (160 to 173 atoms): 465 to 3,610 s each on 16 vCPUs (AMD EPYC, AMD EPYC 9755, Intel Xeon Platinum 8488C).", "r²SCAN+rVV10 force constants by finite differences in the DFT code, 2 runs (10 to 13 atoms): 194 to 238 s each on 8 vCPUs (AMD EPYC).", "search for bound states with the learned potential PET-MAD and D3(BJ) (173 atoms): 584 s on 16 vCPUs (AMD EPYC).", "search for low forms with the learned potential PET-MAD and D3(BJ) (163 atoms): 2,738 s on 16 vCPUs (AMD EPYC).", "r²SCAN+rVV10 relaxation of a molecule in the DFT code, with the learned potential OrbMol-v2 choosing the steps, 2 runs (10 to 13 atoms): 19 to 30 s each on 16 vCPUs (AMD EPYC).", "a run of the DFT code that needed more memory, 2 runs (10 to 13 atoms): 47 to 98 s each on 8 vCPUs (AMD EPYC).", "ωB97M-V single point of a molecule in the DFT code, with a search for lower electronic states, 2 runs (10 to 13 atoms): 16 to 26 s each on one H200."]}